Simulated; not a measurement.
{"formula": "SrGa2S4", "space_group": "Fddd", "property": "lattice thermal conductivity", "of": {"temperature_K": 600}, "method": {"name": "the phonons' Boltzmann equation with three-phonon, four-phonon and isotope scattering, and wave-like tunnelling between branches, on forces from r²SCAN", "program": "The DFT code, phono3py 4.13 and FourPhonon 1.3, with our own scripts for the force constants", "known_error": "In our test of r²SCAN near 300 K on 7 crystals with such strongly damped phonons, it was typically a factor of 1.4 from the measured value, and mostly too low."}, "notes": ["The crystal is taken as perfectly ordered, and any mixing of its elements on one kind of site, as in a solid solution, would usually lower the conductivity, and greatly if their masses differ widely.", "The conductivity is a mean over directions, for the perfect lattice as it is at 0 K, whether or not that survives to this temperature.", "The force constants were fitted to the forces in 36 randomly displaced supercells, with Born charges found by perturbation theory with r²SCAN.", "The strongest bonds set the cubic forces' share, which says little of a loosely held atom.", "The carriers' medians are weighted by the heat that each mode carries, and that of the free path needn't be the product of the other two. These medians follow whichever modes still carry the heat, so more scattering can raise them.", "Branches are counted from the lowest at each wavevector.", "The phonons' mesh has 180 wavevectors, and a listed mode's share of the heat is that of all its equivalent wavevectors together. The modes nearest Γ also stand for the longer waves that the mesh misses, so their shares, and those of the lowest frequencies, depend on the mesh.", "Tunnelling between branches is in the conductivity, and is left out of the shares of the heat and of the medians.", "An element's sites are numbered in the order in which the structure lists them.", "Wavevectors q are in the reciprocal axes of the conventional cell.", "The remaining notes are on the crystal's structure and ground state.", "The gap in r²SCAN is typically 20 to 30% too narrow, by our tests."], "caution": "Some of these results are doubtful; see the notes after them.", "values": {"conductivity_W_per_m_K": 1.6, "conductivity_by_axis_W_per_m_K": {"a": 2.1, "b": 1.7, "c": 1.1}, "isotopically_pure_conductivity_W_per_m_K": 1.6, "conductivity_in_100_nm_grains_W_per_m_K": 1.2, "conductivity_by_axis_within_one_100_nm_grain_W_per_m_K": {"a": 1.4, "b": 1.3, "c": 0.75}, "frequency_below_which_heat_is_carried_in_100_nm_grains_cm-1": {"50%": 43, "90%": 96}, "percent_of_heat_by_the_lowest_three_branches_in_100_nm_grains": 62, "lattice_thermal_diffusivity_mm2_per_s": 0.96, "isochoric_heat_capacity_MJ_per_m3_K": 1.7, "heat_carriers": {"median_free_path_nm": 34, "median_speed_km_per_s": 2.5, "median_lifetime_ps": 11, "percent_of_heat_capacity_that_carries_half_the_heat": 0.31}, "frequency_below_which_heat_is_carried_cm-1": {"50%": 34, "90%": 71}, "percent_of_heat_by_frequency_cm-1": {"0 to 40": 62, "40 to 60": 22, "60 to 80": 8, "80 to 100": 2, "100 to 120": 1, "120 to 140": 1, "over 140": 4}, "percent_of_heat_by_branch": {"1": 22, "2": 26, "3": 26, "4": 5, "5": 3, "6": 2, "7 to 168": 16}, "modes_that_carry_the_most_heat": [{"branch": 3, "at": "q = (1/5, 0, 0)", "equivalent_wavevectors": 2, "frequency_cm-1": 29, "speed_km_per_s": 5.2, "lifetime_ps": 42, "percent_of_heat": 5.6}, {"branch": 3, "at": "q = (0, 1/3, 0)", "equivalent_wavevectors": 2, "frequency_cm-1": 27, "speed_km_per_s": 4.9, "lifetime_ps": 26, "percent_of_heat": 3.0}, {"branch": 2, "at": "q = (1/5, 1/3, 0)", "equivalent_wavevectors": 4, "frequency_cm-1": 24, "speed_km_per_s": 3.1, "lifetime_ps": 38, "percent_of_heat": 3.0}, {"branch": 2, "at": "q = (1/5, 1/3, 1/3)", "equivalent_wavevectors": 8, "frequency_cm-1": 27, "speed_km_per_s": 2.9, "lifetime_ps": 24, "percent_of_heat": 2.9}, {"branch": 1, "at": "q = (1/5, 0, 1/3)", "equivalent_wavevectors": 4, "frequency_cm-1": 20, "speed_km_per_s": 2.6, "lifetime_ps": 54, "percent_of_heat": 2.9}, {"branch": 3, "at": "q = (0, 0, 1/3)", "equivalent_wavevectors": 2, "frequency_cm-1": 21, "speed_km_per_s": 3.9, "lifetime_ps": 40, "percent_of_heat": 2.9}, {"branch": 3, "at": "q = (1/5, 0, 1/3)", "equivalent_wavevectors": 4, "frequency_cm-1": 35, "speed_km_per_s": 4.6, "lifetime_ps": 16, "percent_of_heat": 2.7}, {"branch": 3, "at": "q = (1/5, 1/3, 1/3)", "equivalent_wavevectors": 8, "frequency_cm-1": 43, "speed_km_per_s": 4.4, "lifetime_ps": 8.2, "percent_of_heat": 2.4}], "heat_capacity_weighted_anharmonic_linewidth_percent_of_frequency": 4.2, "cubic_forces_at_classical_thermal_displacements_percent_of_harmonic": 24, "four_phonon_percent_of_heat_carrying_phonons_scattering": 9, "tunnelling_percent_of_conductivity": 21}, "structure": {"origin_choice": 2, "cell": {"a": 12.257, "b": 20.592, "c": 21.041}, "sites": [["Sr", "8a", 0.125, 0.125, 0.125], ["Sr", "8b", 0.125, 0.125, 0.625], ["Sr", "16g", 0.125, 0.125, 0.3733], ["Ga", "32h", 0.0858, 0.3037, 0.2498], ["Ga", "32h", 0.1235, 0.2627, 0.7505], ["S", "32h", 0.0011, 0, 0.9182], ["S", "32h", 0.0012, 0.2503, 0.6685], ["S", "32h", 0.0062, 0.3451, 0.499], ["S", "32h", 0.0149, 0.0773, 0.751]], "relaxed_in": "r²SCAN", "starting_structure": "a calculated one from the Materials Project"}, "ground_state": {"method": "r²SCAN", "program": "dft", "energy_above_hull_meV_per_atom": 0, "magnetic_order": "none"}, "notes_on_the_results": {"notes": ["The conductivity would be 8% higher without four-phonon scattering, and 3% higher in the relaxation-time approximation.", "Our own correction for the longest sound waves, which phono3py's mesh samples poorly, gives 14% of the conductivity.", "The grains' walls are taken to scatter every phonon. The conductivity in grains includes 0.35 W/(m K) of tunnelling, which was calculated again with the walls' scattering added to the modes' widths. The values by axis within one grain include tunnelling.", "Tunnelling isn't calculated again for the mean values without four-phonon scattering and with one isotope of each element, but is held at 0.35 W/(m K).", "By the fitted force constants, the lowest optical mode at Γ is 57 cm⁻¹, moving the atoms mostly along b, with 58% of its kinetic energy on Ga (39% on Ga1 and 19% on Ga2) and 39% on S (12% on S3 and 12% on S4); and the lowest mode of the waves that double the cell, at the zone-boundary point q = (0, 0, 1), is 35 cm⁻¹, moving the atoms mostly along b, with 42% of its kinetic energy on Ga (23% on Ga1 and 19% on Ga2), 35% on S and 23% on Sr (12% on Sr3). Under 40 cm⁻¹ the fit can be off by tens of cm⁻¹, and can hide a weak instability. A mode can be low because its atoms are heavy, so these shares needn't show which atom is held most loosely.", "At 600 K its phonons are strongly damped. Heat then also shifts their frequencies, which is left out, and can change the value by a third or more.", "A separate calculation of its harmonic spectrum, by frozen waves, found no imaginary mode at its own wavevectors."]}, "run_times": {"this_property": ["Drawing of randomly displaced supercells: 5 s on 4 vCPUs (Intel Xeon).", "r²SCAN single point, 40 runs: from 24 s (168 atoms, 2 k-points) to 3.1 min (280 atoms, 4 k-points) on 16 vCPUs, summing to 50 min.", "r²SCAN DFPT permittivity and Born charges with their ground state (56 atoms, 2×2×2 k-mesh, further k-points of its own for the field's response): 3.0 min on 16 vCPUs (Intel Xeon).", "phono3py and FourPhonon, phonon Boltzmann transport with three-phonon scattering and randomly sampled four-phonon processes, after a fit of force constants to given forces (56 atoms, 180 three-phonon q-points): 42 min on 16 vCPUs (Intel Xeon).", "Together these used 25 vCPU-hours."]}}